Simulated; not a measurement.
{"what": "Modifying a surface, as before an etch: added S, on bare InP(110)", "coverage": "3 S atoms in the cell, which is 2.0 per nm², or 1/2 for each (1×1) cell of the unreconstructed face", "series": "The coverage changes, through 1, 3, 6, 12, 18 and 24 in the cell.", "method": "Plane-wave PAW DFT in our DFT code, with a smooth cutoff centred on 570 eV, a Γ-centred 3×3 mesh, a dipole correction, and Gaussian smearing of 0.02 eV, extrapolated to zero. Slabs and gases were relaxed in r²SCAN+rVV10. RPBE, rev-vdW-DF2 and HSE06 are single points on the r²SCAN+rVV10 structures and lattice, and of those only rev-vdW-DF2 has dispersion. The cell keeps the untreated lattice, so a modified layer can be strained. Energies have no zero-point, thermal or spin–orbit terms, and none is a barrier. Each slab's energy had a search for lower electronic states, spin-polarised ones included (a lighter one in HSE06). Each gas is the lowest of a few shapes, in each functional's own lowest spin, which needn't be the measured ground state.", "starting_surface": "In₃₀P₃₀, over 147.0 Å². The slab was cut from the bulk crystal, with 5 atomic layers and a bare, relaxed back. The lowest 2 are held.", "search": "Basin hopping with short anneals, on the learned potentials PET-MAD-XS and PET-MAD-S (1.6), which have no spin, tried 4,988 structures, with the added atoms on the surface, in its bonds and beneath it. The lowest structures with other added elements were also tried here, first on a learned potential. The structure shown was missed by this coverage's own search, and made from the lowest with another element in the added one's place. The surface's own atoms could move, but none was added or lost. A structure didn't count if a molecule had come off, if two like added atoms had bonded, if one lay among the held atoms, or if it stood over 6 Å above the starting top. DFT calculated 17 of them and relaxed 3, with PET-MAD-S choosing the optimiser's steps. The lowest in this cell needn't be the real surface's form, nor one that it can reach.", "known_errors": "This kind's check against measurements passed for structures, and missed for energies and levels. In r²SCAN+rVV10, 25 bond lengths of adatoms on metals, Si and Ge were off by a mean 1.3% (0.03 Å), and the commonest site was right in all 30 layers, though for I on Ni(100) the lowest structure was a rebuilt one, and not the measured overlayer. It overbound H, O, Cl and I on metals by a mean 12% of the bond to the free atom (0.41 eV in 14 cases, against a mark of 8%), and by 28% in the four with a halogen. On those 14, rev-vdW-DF2 erred by 12% and RPBE by 5%. They take the lowest calculated coverage, which can be below the measured one. In r²SCAN+rVV10, eight changes of a work function, ionisation energy or electron affinity were off by a mean 38% (0.51 eV, against a mark of 25%), and 11 of 12 measured signs were right. The largest error was 87% (2.6 eV), for O on diamond, where the search found a rebuilt layer that the real surface needn't have. No binding energy was checked on a semiconductor. Against nine measured enthalpies of reactions among main-group gases, the bare electronic energies were off by a mean 2% (0.16 eV) in r²SCAN+rVV10, 8% in RPBE, 5% in rev-vdW-DF2 and 2% in HSE06. Against four of tungsten's fluorides, which also lack spin–orbit coupling, r²SCAN+rVV10 overbound by a mean 7% (0.9 eV). Removal energies haven't been checked against measurements, and aren't etch rates. They can jump by several eV between coverages, with how well the hole heals. Of about 1,600 whose remaining atoms another calculation also reached, a fifth were over 10% lower with the rest in its lowest known form. RPBE's removal energies can be far below the others'. In one test each on Si, TiN and HfO₂, relaxing the slabs in RPBE at its own volume raised them by 1, 5 and 19% (up to 0.65 eV), which closed under a fifth of that difference. A second search, twice as hard and from another seed, ended over 0.05 eV a cell above or below the first in 3 of 78 plain overlayers, and in 33 of 76 rebuilt layers. Those 33 differed by a median 3% of the mean reaction energy (0.04 eV), and four by over 10%. On the same structures and one k-point, VASP differed from our DFT code by a mean 0.7% in both 173 reaction energies (0.01 eV) and 100 removal energies (0.03 eV). Lower structures can still have been missed. A rebuilt layer's shift of levels depends on the structure that its search ended in, which all the methods share. In 76 such layers a second search moved it by a mean 22% (0.24 eV) in r²SCAN+rVV10, and by up to 2 eV, with a change of sign. It moved 78 plain overlayers' shifts by a mean 4%, and seven of those by 0.05 to 0.5 eV.", "lowest_structure_in_r²SCAN+rVV10": "Back bonds broken in the cell: 3. Added atoms that lie beneath a neighbour: 0. Atoms other than H, N, O, S and halogens that lie over 1.2 Å from the starting places that they best match: 1 P (up to 4.7 Å; 1 lifted by over 1.5 Å, and at most 1.6). New bonds among the surface's own atoms: 1 P–P.", "reaction_energies_eV (negative is downhill)": [{"reaction": "1/2 S₂(g) → S(surface)", "mean_from_the_starting_surface": {"r²SCAN+rVV10": -1.67, "RPBE": -1.26, "rev-vdW-DF2": -1.6, "HSE06": -1.49}, "methods_on_its_sign": "they agree", "mean_from_1_to_3_in_the_cell": {"r²SCAN+rVV10": -2.08, "RPBE": -1.63, "rev-vdW-DF2": -1.96, "HSE06": -1.94}}, {"reaction": "S(g) → S(surface)", "mean_from_the_starting_surface": {"r²SCAN+rVV10": -4.09, "RPBE": -3.6, "rev-vdW-DF2": -4.06, "HSE06": -3.82}, "methods_on_its_sign": "they agree"}, {"reaction": "H₂S(g) → S(surface) + H₂(g)", "mean_from_the_starting_surface": {"r²SCAN+rVV10": -0.85, "RPBE": -0.49, "rev-vdW-DF2": -0.83, "HSE06": -0.55}, "methods_on_its_sign": "they agree"}], "taking_off_an_atom": {"about": "The energy to take one atom of the surface into the gas, alone or with ligands from within 5 Å. PET-MAD-S ranked up to 12 unlike atoms that have enough within that reach, mostly with only their own and the nearest others, and DFT relaxed what the easiest of those left behind. That had no further search, so each value is an upper bound on its reaction's energy in this cell. A lone atom was taken from a modified site. Bonds and moves are net changes, since a like atom can drop into the hole. Only these products were tried.", "from_this_surface": [{"leaves_as": "In(g)", "its_unpaired_electrons_in_r²SCAN+rVV10": 1, "energy_eV": {"r²SCAN+rVV10": 5.66, "RPBE": 4.52, "rev-vdW-DF2": 4.98, "HSE06": 5.45}, "methods_on_the_sign": "they agree", "bonds_cut": {"In–P": 2, "In–S": 2}, "net_bonds_gained_by_the_rest": {"P–P": 1}, "atoms_tried": 2, "largest_move_of_the_rest_Å": 1.55}], "from_the_starting_surface": [{"leaves_as": "In(g)", "its_unpaired_electrons_in_r²SCAN+rVV10": 1, "energy_eV": {"r²SCAN+rVV10": 5.54, "RPBE": 4.17, "rev-vdW-DF2": 4.62, "HSE06": 5.3}, "methods_on_the_sign": "they agree", "bonds_cut": {"In–P": 3}, "net_bonds_gained_by_the_rest": {"P–P": 2, "In–P": -2}, "atoms_tried": 2, "largest_move_of_the_rest_Å": 1.55, "with_the_rest_in_its_lowest_known_form": {"about": "Another calculation reached a lower structure of the remaining atoms, by taking InO off the surface with added O (1 in the cell). Getting there from this one may take several hops, which weren't calculated.", "energy_eV": {"r²SCAN+rVV10": 5.02, "RPBE": 3.9, "rev-vdW-DF2": 4.41, "HSE06": 4.75}}}]}, "the_modified_layer": {"about": "All in r²SCAN+rVV10, as means over each group. For the surface's own atoms, two numbers are the values before and after the modification. Bonds are judged by distance. A back bond joins two of the starting surface's atoms, other than H and terminal groups, and counts as broken once it's 25% longer or another atom has gone into it. ICOHP (more negative for a stronger covalent bond, and not a bond energy) and the bond order ICOBI come from our DFT code's own, still provisional projection, and compare only between bonds of the same elements. Bader's charges are left out where their basins are in doubt. Löwdin's depend on the projection, and show only trends.", "added_atoms": [{"atoms": "2 S, bonded to 1 In and 1 P", "height_over_those_Å": 0.84, "Bader_charge_e": -0.79, "Löwdin_charge_e": -0.28, "S–In": {"length_Å": 2.515, "ICOHP_eV": -4.62, "ICOBI": 0.75}, "S–P": {"length_Å": 2.073, "ICOHP_eV": -7.2, "ICOBI": 1.07}}, {"atoms": "1 S, bonded to 3 In", "height_over_those_Å": 0.71, "Bader_charge_e": -0.95, "Löwdin_charge_e": -0.34, "S–In": {"length_Å": 2.544, "range_Å": [2.5, 2.57], "ICOHP_eV": -4.16, "ICOBI": 0.7}}], "lowest_and_highest_added_atom_over_the_starting_top_Å": [-0.26, 1.51], "mean_distance_to_the_nearest_like_added_atom_Å": {"S": 3.68}, "the_surface's_atoms": [{"atoms": "1 In, bonded to 1 S of the added atoms", "rise_Å": -0.07, "Bader_charge_e": [0.93, 1.06], "change_of_Löwdin_charge_e": 0.09, "back_bonds_an_atom": {"before": 4.0, "kept": 3.0, "broken": 1.0}, "kept_back_bonds": {"to": "P", "length_Å": [2.563, 2.552], "ICOHP_eV": [-4.35, -4.45], "ICOBI": [0.75, 0.774]}}, {"atoms": "2 In, bonded to 2 S of the added atoms", "rise_Å": 0.34, "Bader_charge_e": [0.87, 1.11], "change_of_Löwdin_charge_e": 0.0, "back_bonds_an_atom": {"before": 3.0, "kept": 2.0, "broken": 1.0}, "kept_back_bonds": {"to": "P", "length_Å": [2.514, 2.549], "ICOHP_eV": [-4.81, -4.47], "ICOBI": [0.883, 0.8]}}, {"atoms": "1 lifted P, bonded to 2 S of the added atoms", "rise_Å": 1.63, "Bader_charge_e": [-0.82, 0.81], "change_of_Löwdin_charge_e": 0.73, "back_bonds_an_atom": {"before": 3.0, "kept": 0.0, "broken": 3.0, "new": {"P": 1.0}}}], "broken_back_bonds_in_the_cell": 3}, "levels_eV": {"about": "The edges are the highest filled and lowest empty levels on the mesh, from the vacuum over the top face. The whole slab's are often states of its untreated back, so the upper half's take only levels with a third or more of their weight above about the starting slab's middle, and can jump by 1 eV or more as a level crosses that share. They are a thin slab's, which may be surface states, and aren't the bulk's ionisation energy or electron affinity.", "edges": {"r²SCAN+rVV10": {"before": {"whole_slab": [-5.41, -4.01], "upper_half": [-5.41, -4.01]}, "after": {"whole_slab": [-5.81, -4.34], "upper_half": [-5.81, -4.34]}}, "HSE06": {"before": {"whole_slab": [-5.6, -3.83], "upper_half": [-5.6, -3.83]}, "after": {"whole_slab": [-6.07, -4.2], "upper_half": [-6.07, -4.2]}}}, "rise_of_the_vacuum_level_over_the_held_atoms'_potential": {"r²SCAN+rVV10": 0.4, "RPBE": 0.39, "rev-vdW-DF2": 0.37, "HSE06": 0.44}}, "other_structures": {"others_that_r²SCAN+rVV10_relaxed_to_within_0.01_to_0.2_eV_a_cell": 2, "some_with_other_sites_or_bonds (which needn't be the next lowest)": [{"r²SCAN+rVV10_energy_above_this_one_eV_a_cell": 0.08, "added_atoms": "2 S bonded to 1 In and 1 P; 1 S bonded to 3 In. Broken bonds of the surface's own: 4. New ones: 2."}]}, "structure": {"about": "Relaxed in r²SCAN+rVV10, in Cartesian Å, and without its 36 deepest atoms.", "cell": [[12.486, 0.0, 0.0], [0.0, 11.772, 0.0], [0.0, 0.0, 28.0]], "added": ["S 4.49 10.10 12.29", "S 8.00 10.10 12.29", "S 6.24 1.50 10.52"], "others": ["P 6.24 9.00 12.41", "P 10.34 1.58 10.83", "P 2.15 1.58 10.83", "P 10.48 7.60 10.80", "P 2.01 7.60 10.80", "P 6.24 7.55 10.57", "In 4.14 0.03 10.47", "In 8.34 0.03 10.47", "In 0.00 0.41 10.24", "In 8.45 6.34 10.16", "In 4.03 6.34 10.16", "In 0.00 6.26 10.09", "In 2.11 2.85 8.62", "In 10.38 2.85 8.62", "P 4.16 4.42 8.53", "P 8.33 4.42 8.53", "In 2.08 8.84 8.53", "In 10.40 8.84 8.53", "P 12.49 10.32 8.50", "P 0.00 4.33 8.49", "In 6.24 2.95 8.48", "P 4.15 10.32 8.40", "P 8.33 10.32 8.40", "In 6.24 8.90 8.36"]}, "second_code": {"method": "r²SCAN+rVV10 single points on the same structures, in our DFT code and in VASP (600 eV), in eV. Both use one k-point, so they compare the codes and aren't converged values.", "1/2 S₂(g) → S(surface)": {"our DFT code": -1.66, "VASP": -1.65}, "taking off In(g)": {"our DFT code": 5.65, "VASP": 5.64}}, "run_times": ["r²SCAN+rVV10 relaxation of the starting surface in our DFT code, with other functionals' single points (60 atoms): 1,436 s on 16 vCPUs (AMD EPYC 9755).", "r²SCAN+rVV10 relaxations of a gas in our DFT code, with other functionals' single points, 5 runs (1 to 3 atoms): 29 to 690 s each on 8 vCPUs (AMD EPYC).", "relaxations with the treatment undone, on the learned potential PET-MAD-S (1.6): 14 s on 16 vCPUs (Intel Xeon 6975P-C).", "r²SCAN+rVV10 relaxations of the surfaces that products leave behind, in our DFT code, with other functionals' single points, 2 runs (59 to 62 atoms): 3,367 to 5,545 s each on 16 vCPUs (AMD EPYC, Intel Xeon Platinum 8488C).", "HSE06 single points in our DFT code, from r²SCAN+rVV10's states (59 atoms): 3,872 s on 32 vCPUs (AMD EPYC 9755).", "basin hopping on the learned potentials PET-MAD-XS and PET-MAD-S (1.6), 2 runs (63 atoms): 548 to 646 s each on 16 vCPUs (AMD EPYC).", "r²SCAN+rVV10 relaxations of a coverage's candidates in our DFT code, with other functionals' single points, 2 runs (63 atoms): 1,314 to 2,277 s each on 16 vCPUs (AMD EPYC, Intel Xeon 6975P-C).", "relaxations with a learned potential, and not DFT (63 atoms): 1 s on one shared H100.", "HSE06 single points in our DFT code, from r²SCAN+rVV10's states (63 atoms): 83 s on one H100.", "single point with r²SCAN+rVV10 in our DFT code, 3 runs (60 to 63 atoms): 98 to 198 s each on 16 vCPUs (AMD EPYC 9755, Intel Xeon 6975P-C, Intel Xeon Platinum 8259CL)."]}